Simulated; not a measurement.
{"material": "amorphous SiO₂/largely crystalline HfO₂ with an oxide layer of 75% P and 25% La", "family": "dipole layers between amorphous silica and largely crystalline hafnia", "design": {"dopant": "La", "codopant": "P", "share": 75}, "added_cations_1e14_per_cm2": {"La": 1.81, "P": 5.44}, "method": "Learned potentials made this structure. NEP89 quenched the two films, and PET-MAD relaxed them, and then, with every mass set to 25 u, melted the middle of the stack at 5000 K, held it at 3200 K for 4.5 ps, cooled it to 1400 K in 9 ps and then to 100 K, and relaxed it. r²SCAN at 500 eV (PAW, Γ point, dipole correction) then relaxed it for up to 12 steps, towards 0.12 eV/Å. Atoms tagged 0 stayed where the potentials put them, and those tagged 2 moved as one body. The undoped stacks' and crystalline oxides' values were calculated beforehand in the DFT code, with the same PAW files. A threshold shift is the vacuum step of a blank, which is the same stack with a layer of HfO₂, less this stack's. In trials with P alone, no chain of bonds joined the silica to the hafnia in 3 of 16 cells. The shift of such a cell is that of two separate faces with the oxide between them, and not of a bonded gate stack.", "check_against_measurements": "This method missed its check: for six elements, differences between mean shifts were 0.32 V off, where 0.25 was allowed and predicting no change gives 0.44. That supports a large change's direction, and not its size. The other quantities are unchecked. No measured shift was compared for P.", "limits": "There is no silicon channel, gate metal or fixed charge, and the layer was put at the interface by hand. The potentials have no explicit long-range electrostatics. PET-MAD's energies favour large dipoles more than r²SCAN's do, so it probably exaggerates differences between layers. The slab's free faces can set its gap. The melt's height is fixed by an assumed volume for each oxide, which the added thickness mostly repeats.", "note": "This is one small glass. Its step scatters from glass to glass by 0.6 to 1.2 V, depending on the layer, so only the mean of many is a prediction. A state's shares are as the DFT code divides it among the atoms, and another division would give other shares.", "zero_of_the_shifts": "The blank only adds HfO₂ to HfO₂, which should shift nothing, yet its vacuum step lies 0.26 ± 0.05 V from that of the stack with no layer, for an unknown cause. So the zero of these shifts is unsure by about that much, and those from the blank were mostly more negative than the measured ones.", "threshold_shift_of_all_cells_V": {"mean": -0.51, "standard_error": 0.103, "cells": 127, "mean_from_the_stack_with_no_layer": -0.246}, "r2SCAN": {"vacuum_step_hafnia_less_silica_eV": 0.347, "slab_gap_eV": 3.728, "highest_filled_state_shares": {"O": 0.95, "Si": 0.0, "Hf": 0.05, "P": 0.0, "La": 0.0}, "lowest_empty_state_shares": {"O": 0.68, "Si": 0.25, "Hf": 0.0, "P": 0.0, "La": 0.06}, "threshold_shift_V": -2.022, "largest_force_left_eV_per_angstrom": 0.102, "dopants": {"La": {"effective_coordination_number": 4.53, "oxygen_bond_angstrom": 2.385, "share_of_its_oxygens_on_Si": 0.11, "share_of_its_oxygens_on_Hf": 0.33}, "P": {"effective_coordination_number": 3.92, "oxygen_bond_angstrom": 1.536, "share_of_its_oxygens_on_Si": 0.04, "share_of_its_oxygens_on_Hf": 0.7}}, "Si_O_Si_bridges": 47, "oxygens_on_one_Si": 2, "O_O_bonds": 0}, "structure_from_the_learned_potentials": {"cell_angstrom": [10.5, 10.5, 31.0], "elements": "O O O Si O O O Si Si Si O O O O Si O O O O O O O O O O Si Si O O O Si Si O Si O O Si O O O Si Si Si O Si O O Si O O O O O O O O Si O Si O O Si Si O Si O Si Si O Si O O O Hf O O Hf O O Hf O O O Hf O O Hf Hf Hf O O Hf Hf O O O Hf Hf O O O O O O O Hf O Hf Hf Hf O O O O O O O Hf O O Hf O O Hf O Hf O O O Hf Hf O Hf O O O O O O O O Hf Hf O O P O P O O O La P O O O O P O O La O O O O O O O P P", "tags": "10011101101011011000001010011010111000100000101001110010001011000011011122122111111212222111221121222212211112121222111122112111111121211222212111111111111111111111111111", "positions_angstrom": [[8.325, 8.929, 16.669], [8.244, 7.063, 5.486], [1.873, 1.411, 7.306], [2.635, 4.257, 13.515], [1.947, 5.676, 13.043], [2.335, 6.399, 10.526], [1.326, 9.439, 7.575], [6.758, 6.522, 10.851], [9.828, 2.652, 9.916], [7.905, 9.722, 8.782], [8.67, 10.012, 12.296], [9.821, 8.393, 6.765], [7.961, 7.468, 11.453], [2.06, 2.896, 12.866], [4.308, 3.884, 6.695], [1.698, 8.318, 12.151], [5.643, 3.107, 10.702], [9.495, 9.501, 9.112], [7.973, 9.884, 5.571], [5.726, 4.216, 5.972], [7.394, 2.097, 5.839], [3.8, 10.243, 7.8], [10.179, 1.622, 12.94], [7.485, 3.846, 7.888], [7.273, 5.867, 9.5], [7.238, 3.66, 6.275], [0.405, 1.994, 7.055], [0.734, 2.558, 10.719], [6.17, 5.387, 11.867], [1.698, 5.361, 8.042], [4.918, 8.324, 11.899], [2.68, 9.256, 8.422], [3.669, 4.314, 10.76], [2.375, 9.649, 11.475], [8.777, 1.702, 10.729], [7.784, 0.582, 7.901], [1.443, 4.853, 6.511], [3.001, 4.612, 6.0], [4.258, 4.143, 13.196], [8.394, 4.509, 5.497], [8.338, 4.94, 8.746], [3.43, 1.327, 7.695], [1.965, 6.646, 8.981], [0.536, 7.417, 9.038], [7.554, 9.042, 11.652], [4.382, 4.26, 8.299], [9.279, 4.176, 9.826], [0.031, 8.687, 8.167], [7.431, 8.528, 7.743], [2.169, 9.701, 9.892], [3.98, 9.601, 11.652], [6.232, 8.954, 12.622], [0.649, 3.451, 6.418], [0.347, 5.81, 5.708], [7.151, 9.71, 10.205], [4.195, 2.248, 6.608], [9.213, 5.822, 6.023], [9.158, 5.789, 7.65], [5.011, 4.256, 11.746], [9.852, 1.128, 6.175], [3.972, 7.187, 12.597], [1.065, 1.891, 12.147], [8.248, 0.815, 6.347], [3.086, 7.684, 8.362], [8.273, 8.459, 6.328], [10.147, 2.132, 8.45], [2.456, 6.873, 12.054], [4.369, 3.336, 9.636], [3.798, 1.894, 9.167], [8.802, 1.13, 12.247], [9.443, 2.911, 19.335], [5.501, 7.536, 10.586], [9.238, 1.067, 23.238], [5.315, 9.903, 23.938], [4.733, 6.209, 21.422], [4.041, 2.761, 25.136], [5.514, 6.224, 23.626], [3.934, 8.551, 20.473], [9.573, 7.844, 22.708], [0.671, 4.566, 19.359], [0.219, 4.257, 17.358], [6.74, 4.762, 20.236], [8.564, 2.688, 15.242], [2.934, 7.786, 24.882], [8.807, 1.074, 17.615], [1.146, 4.437, 23.443], [5.408, 2.691, 23.596], [7.868, 1.024, 24.774], [0.477, 6.433, 23.426], [9.101, 6.755, 17.639], [5.31, 2.55, 21.535], [6.15, 0.812, 20.952], [2.694, 4.44, 24.745], [3.495, 9.741, 25.331], [9.013, 3.946, 22.857], [7.08, 7.064, 22.494], [0.076, 2.635, 23.703], [10.343, 8.228, 20.641], [6.114, 8.172, 24.428], [6.963, 6.011, 25.123], [3.901, 4.344, 23.1], [6.429, 4.409, 23.219], [2.671, 4.765, 20.519], [8.828, 9.545, 24.736], [1.24, 8.381, 23.973], [7.507, 5.91, 18.577], [7.145, 0.013, 19.308], [2.58, 9.892, 20.005], [9.059, 0.733, 19.672], [8.089, 7.645, 24.297], [1.524, 8.255, 19.475], [9.237, 2.694, 25.255], [3.859, 5.36, 16.644], [1.563, 2.77, 25.308], [1.665, 6.195, 25.187], [1.218, 0.778, 23.767], [5.924, 9.574, 21.878], [5.896, 7.801, 20.975], [7.17, 7.601, 19.573], [9.252, 9.885, 21.209], [10.326, 9.874, 23.174], [3.968, 7.814, 23.224], [7.866, 1.861, 20.922], [4.556, 4.278, 20.888], [6.252, 0.081, 25.514], [8.359, 3.85, 20.926], [6.095, 6.512, 17.117], [5.758, 1.677, 17.401], [4.376, 6.531, 18.843], [2.76, 6.789, 20.228], [9.111, 3.06, 17.219], [1.007, 6.593, 21.406], [8.001, 4.337, 24.621], [1.708, 6.015, 18.55], [6.532, 0.962, 23.209], [9.364, 5.387, 19.992], [4.764, 3.342, 19.049], [6.762, 2.776, 25.104], [9.393, 6.07, 24.633], [3.918, 0.964, 23.26], [4.119, 6.052, 25.145], [7.11, 10.454, 17.227], [2.794, 1.16, 24.906], [2.576, 1.241, 21.018], [0.662, 0.683, 19.647], [3.94, 9.355, 16.872], [0.276, 8.148, 16.541], [4.597, 6.469, 17.328], [7.583, 1.784, 13.098], [6.068, 2.829, 14.707], [3.352, 1.968, 17.523], [3.995, 2.097, 15.39], [4.6, 1.98, 18.399], [7.652, 4.189, 17.564], [9.632, 8.967, 18.748], [2.974, 9.751, 17.96], [3.719, 10.136, 15.594], [9.509, 8.23, 17.363], [1.817, 0.476, 12.142], [5.396, 9.394, 17.33], [1.512, 5.986, 16.324], [4.598, 0.861, 19.491], [3.77, 7.747, 16.637], [0.421, 2.523, 21.477], [1.173, 9.423, 21.571], [1.667, 2.846, 19.313], [7.103, 0.633, 15.277], [2.374, 4.027, 15.064], [1.337, 1.874, 20.429], [7.333, 2.012, 14.64]]}, "structure_after_r2SCAN": {"cell_angstrom": [10.5, 10.5, 31.0], "elements": "O O O Si O O O Si Si Si O O O O Si O O O O O O O O O O Si Si O O O Si Si O Si O O Si O O O Si Si Si O Si O O Si O O O O O O O O Si O Si O O Si Si O Si O Si Si O Si O O O Hf O O Hf O O Hf O O O Hf O O Hf Hf Hf O O Hf Hf O O O Hf Hf O O O O O O O Hf O Hf Hf Hf O O O O O O O Hf O O Hf O O Hf O Hf O O O Hf Hf O Hf O O O O O O O O Hf Hf O O P O P O O O La P O O O O P O O La O O O O O O O P P", "tags": "10011101101011011000001010011010111000100000101001110010001011000011011122122111111212222111221121222212211112121222111122112111111121211222212111111111111111111111111111", "positions_angstrom": [[8.811, 9.346, 16.922], [8.244, 7.063, 5.486], [1.873, 1.411, 7.306], [2.76, 4.343, 13.603], [2.065, 5.743, 13.074], [2.334, 6.431, 10.535], [1.326, 9.439, 7.575], [6.823, 6.558, 10.853], [9.884, 2.674, 9.94], [7.905, 9.722, 8.782], [8.638, 10.108, 12.352], [9.821, 8.393, 6.765], [8.012, 7.525, 11.452], [2.018, 3.055, 12.989], [4.308, 3.884, 6.695], [1.795, 8.407, 12.168], [5.684, 3.11, 10.674], [9.495, 9.501, 9.112], [7.973, 9.884, 5.571], [5.726, 4.216, 5.972], [7.394, 2.097, 5.839], [3.8, 10.243, 7.8], [10.365, 1.525, 12.956], [7.485, 3.846, 7.888], [7.317, 5.902, 9.495], [7.238, 3.66, 6.275], [0.405, 1.994, 7.055], [0.798, 2.63, 10.737], [6.232, 5.405, 11.842], [1.698, 5.361, 8.042], [4.98, 8.35, 11.855], [2.68, 9.256, 8.422], [3.72, 4.34, 10.756], [2.467, 9.722, 11.45], [8.851, 1.767, 10.818], [7.784, 0.582, 7.901], [1.443, 4.853, 6.511], [3.001, 4.612, 6.0], [4.366, 4.106, 13.182], [8.394, 4.509, 5.497], [8.338, 4.94, 8.746], [3.43, 1.327, 7.695], [1.965, 6.646, 8.981], [0.536, 7.417, 9.038], [7.587, 9.1, 11.673], [4.382, 4.26, 8.299], [9.305, 4.187, 9.804], [0.031, 8.687, 8.167], [7.431, 8.528, 7.743], [2.154, 9.719, 9.878], [4.073, 9.62, 11.52], [6.264, 8.969, 12.623], [0.649, 3.451, 6.418], [0.347, 5.81, 5.708], [7.176, 9.743, 10.211], [4.195, 2.248, 6.608], [9.213, 5.822, 6.023], [9.158, 5.789, 7.65], [5.078, 4.268, 11.726], [9.852, 1.128, 6.175], [4.041, 7.228, 12.559], [1.196, 1.976, 12.171], [8.248, 0.815, 6.347], [3.086, 7.684, 8.362], [8.273, 8.459, 6.328], [10.147, 2.132, 8.45], [2.509, 6.93, 12.06], [4.388, 3.333, 9.639], [3.798, 1.894, 9.167], [8.91, 1.21, 12.352], [9.888, 3.362, 19.555], [5.569, 7.554, 10.554], [9.773, 1.502, 23.509], [5.85, 10.338, 24.209], [5.215, 6.627, 21.619], [4.576, 3.196, 25.407], [6.049, 6.659, 23.897], [4.424, 8.96, 20.738], [10.096, 8.286, 22.986], [1.116, 4.974, 19.606], [0.662, 4.652, 17.57], [7.211, 5.152, 20.457], [9.016, 3.024, 15.401], [3.469, 8.221, 25.153], [9.287, 1.487, 17.865], [1.681, 4.872, 23.714], [5.943, 3.126, 23.867], [8.403, 1.459, 25.045], [1.012, 6.868, 23.697], [9.533, 7.142, 17.878], [5.843, 2.986, 21.806], [6.681, 1.249, 21.246], [3.229, 4.875, 25.016], [4.03, 10.176, 25.602], [9.54, 4.378, 23.127], [7.58, 7.501, 22.736], [0.611, 3.07, 23.974], [10.852, 8.663, 20.911], [6.648, 8.607, 24.698], [7.498, 6.446, 25.394], [4.435, 4.779, 23.371], [6.964, 4.844, 23.49], [3.12, 5.18, 20.76], [9.363, 9.98, 25.007], [1.775, 8.816, 24.244], [7.92, 6.296, 18.802], [7.658, 0.437, 19.586], [3.09, 10.316, 20.273], [9.562, 1.184, 19.942], [8.624, 8.081, 24.568], [2.023, 8.697, 19.746], [9.772, 3.129, 25.526], [4.248, 5.765, 16.791], [2.098, 3.205, 25.579], [2.2, 6.63, 25.458], [1.753, 1.213, 24.038], [6.422, 10.014, 22.145], [6.372, 8.239, 21.244], [7.54, 7.995, 19.757], [9.766, 10.323, 21.463], [10.86, 10.309, 23.445], [4.503, 8.249, 23.495], [8.393, 2.296, 21.205], [5.001, 4.689, 21.183], [6.787, 0.516, 25.784], [8.829, 4.294, 21.204], [6.51, 6.853, 17.304], [6.261, 2.11, 17.712], [4.75, 6.948, 18.988], [3.242, 7.203, 20.447], [9.56, 3.458, 17.437], [1.51, 7.035, 21.671], [8.535, 4.772, 24.892], [2.099, 6.446, 18.784], [7.066, 1.398, 23.48], [9.828, 5.813, 20.272], [5.196, 3.74, 19.341], [7.297, 3.211, 25.375], [9.928, 6.505, 24.904], [4.453, 1.4, 23.531], [4.654, 6.487, 25.416], [7.597, 10.855, 17.521], [3.328, 1.595, 25.177], [3.075, 1.715, 21.235], [1.157, 1.102, 19.888], [4.434, 9.757, 17.1], [0.733, 8.515, 16.792], [5.008, 6.865, 17.485], [7.883, 2.022, 13.306], [6.525, 3.262, 14.901], [3.841, 2.306, 17.832], [4.47, 2.547, 15.713], [5.091, 2.371, 18.702], [8.116, 4.604, 17.734], [10.108, 9.324, 19.01], [3.494, 10.11, 18.222], [4.195, 10.578, 15.852], [9.969, 8.61, 17.624], [2.073, 0.632, 12.063], [5.894, 9.781, 17.544], [1.897, 6.361, 16.561], [5.117, 1.248, 19.786], [4.252, 8.164, 16.78], [0.912, 2.98, 21.685], [1.686, 9.874, 21.84], [2.124, 3.263, 19.502], [7.477, 1.038, 15.559], [2.705, 4.245, 15.18], [1.825, 2.313, 20.642], [7.746, 2.374, 14.858]]}, "run_times": ["melt and quench of 2 cells with the learned potential PET-MAD, 64 runs (170 atoms): 2,454 to 5,757 s each on 4 vCPUs (AMD EPYC, Intel Xeon).", "r²SCAN relaxation, 128 runs (170 atoms): 108 to 1,222 s each on 16 vCPUs (AMD EPYC, Intel Xeon).", "HSE06 single point, 4 runs (170 atoms): 408 to 921 s each on 16 vCPUs (AMD EPYC, Intel Xeon)."]}